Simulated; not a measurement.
{"formula": "CsRb14Tl27", "space_group": "P-62m", "property": "relaxed structure and formation energy", "method": {"name": "r²SCAN", "program": "our DFT code", "known_error": "On alloys and other crystals with few anions or none in our tests, it missed measured formation enthalpies by 0.05 eV per atom and volumes by 1.5% on average. Its competing phases and elements may have used any of our builds. Put on one zero, their energies agreed within 0.13 meV per atom in nine of ten, but about one magnetic run in fifty ended in another state."}, "notes": ["A learned potential took the relaxation's first steps, and DFT finished it. No distortion of lower symmetry was looked for, except any that an order of spins or orbitals brings, so the crystal may be unstable against one.", "The values with spin–orbit coupling rest on a further run, with no atom moved. All the others leave it out. In our tests on six compounds, our DFT code and VASP differed by 0.01 eV per atom on average in the coupling's effect on the formation energy.", "The hull is built from a list of measured and predicted phases of these elements, in the same method. Most of those were relaxed by a learned potential and then loosely by DFT, which in a few left the potential's cell as it was.", "Without spin–orbit coupling, which lowers free atoms of Tl, Pb, Bi and Po, the cohesive energy is too high.", "The states at the Fermi level are averaged over about 0.1 eV.", "A label such as Rb1 counts that element's sites, in the structure's order.", "The formation energy is relative to bcc Cs, bcc Rb and hcp Tl.", "Our list of phases has no other structure of this formula, so none was compared."], "structure": {"cell": {"a": 10.451, "c": 17.793}, "sites": [["Cs", "1a", 0, 0, 0], ["Rb", "2d", "1/3", "2/3", 0.5], ["Rb", "6i", 0.2744, 0, 0.1856], ["Rb", "6i", 0.6131, 0, 0.3142], ["Tl", "2e", 0, 0, 0.3507], ["Tl", "3g", 0.7858, 0, 0.5], ["Tl", "4h", "1/3", "2/3", 0.1549], ["Tl", "6i", 0.2818, 0, 0.4088], ["Tl", "6i", 0.6216, 0, 0.1004], ["Tl", "6j", 0.1729, 0.4649, 0]], "relaxed_in": "r²SCAN", "before_relaxation": {"source": "a calculated one from the Materials Project", "space_group": "P-62m", "cell": {"a": 10.648, "c": 18.156}, "sites": [["Cs", "1a", 0, 0, 0], ["Rb", "2d", "1/3", "2/3", 0.5], ["Rb", "6i", 0.2722, 0, 0.1887], ["Rb", "6i", 0.6108, 0, 0.3169], ["Tl", "2e", 0, 0, 0.3504], ["Tl", "3g", 0.7887, 0, 0.5], ["Tl", "4h", "1/3", "2/3", 0.1565], ["Tl", "6i", 0.284, 0, 0.4086], ["Tl", "6i", 0.6175, 0, 0.1], ["Tl", "6j", 0.1727, 0.4656, 0]]}}, "values": {"formation_energy_eV_per_atom": -0.175, "energy_above_hull_meV_per_atom": 0, "cohesive_energy_eV_per_atom": 1.78, "band_gap_eV": 0.0, "states_at_fermi_level_per_eV_per_atom": 0.4, "unenhanced_sommerfeld_coefficient_mJ_per_K2_per_mol_of_atoms": 0.94, "density_g_per_cm3": 6.76, "volume_Å3_per_atom": 40.07, "magnetic_order": "none", "formation_energy_with_spin_orbit_eV_per_atom": -0.213, "band_gap_with_spin_orbit_eV": 0.0, "states_at_fermi_level_with_spin_orbit_per_eV_per_atom": 0.41, "dimensions_of_bonding": 3, "is_polar": false, "nearest_neighbours_Å": {"Tl–Tl": 3.12, "Rb–Tl": 3.77, "Cs–Tl": 4.25}, "neighbours": {"Cs": "12 Tl (6 at 4.25 and 6 at 4.34 Å) and 6 Rb at 4.37 Å", "Rb1": "9 Tl (6 at 4.12 and 3 at 4.25 Å) and 6 Rb at 4.63 Å", "Rb2": "9 Tl at 3.81 to 4.10 Å, 3 Rb (1 at 4.21 and 2 at 4.27 Å) and 1 Cs at 4.37 Å", "Rb3": "8 Tl at 3.77 to 4.31 Å and 5 Rb (1 at 4.21, 2 at 4.27 and 2 at 4.63 Å)", "Tl1": "6 Tl (3 at 3.12 and 3 at 3.47 Å) and 6 Rb at 4.10 Å [icosahedron]", "Tl2": "8 Tl (4 at 3.12, 2 at 3.47 and 2 at 3.88 Å) and 4 Rb (2 at 3.77 and 2 at 4.25 Å) [distorted icosahedron]", "Tl3": "6 Tl (3 at 3.36 and 3 at 3.41 Å) and 6 Rb (3 at 3.87 and 3 at 4.31 Å) [distorted icosahedron]", "Tl4": "4 Tl (3 at 3.12 and 1 at 3.25 Å) and 6 Rb at 3.85 to 4.12 Å", "Tl5": "7 Tl at 3.25 to 3.57 Å, 4 Rb (1 at 3.81, 2 at 3.85 and 1 at 3.93 Å) and 1 Cs at 4.34 Å [icosahedron]", "Tl6": "9 Tl at 3.13 to 3.48 Å, 2 Rb at 3.81 Å and 1 Cs at 4.25 Å [icosahedron]"}, "lowest_mixture_of_other_formulas": [{"formula": "Rb5Tl9", "space_group": "P-62m", "share_of_atoms": 0.49, "formation_energy_eV_per_atom": -0.17, "structure_is_from": "the Materials Project"}, {"formula": "Rb8Tl11", "space_group": "R-3c", "share_of_atoms": 0.319, "formation_energy_eV_per_atom": -0.195, "structure_is_from": "the Materials Project"}, {"formula": "CsRbTl6", "space_group": "Amm2", "share_of_atoms": 0.191, "formation_energy_eV_per_atom": -0.134, "structure_is_from": "OQMD"}], "energy_above_that_mixture_meV_per_atom": -4}, "notes_on_the_results": {"notes": ["The relaxed crystal is itself among the listed phases, one from the Materials Project, and the Materials Project or the COD lists a sample in its space group.", "No lower state came from starting with parallel or opposed spins."]}, "run_times": {"relaxation_and_ground_state": ["The learned potential PET-MAD, first guess at the structure, which DFT may not use (42 atoms): 11 s on 4 vCPUs (Intel Xeon).", "Our DFT code, r²SCAN single point, 10 runs: from 21 s to 73 s (both of those: 42 atoms, 32 k-points, spin-polarised, light settings) on 16 vCPUs, summing to 5.9 min.", "Our DFT code, r²SCAN relaxation, 2 runs (42 atoms): 57 s (48 k-points, 8 steps) and 1.8 min (75 k-points, 4 steps) on 16 vCPUs.", "Our DFT code, r²SCAN single point with band energies (42 atoms, 48 k-points, bands at 39 k-points): 59 s on 16 vCPUs (AMD EPYC).", "Our DFT code, r²SCAN single point with density of states (42 atoms, 18 k-points, 144-point k-mesh for the density of states): 87 s on 16 vCPUs (Intel Xeon).", "Our DFT code, r²SCAN+SOC single point with density of states (42 atoms, 18 k-points, 144-point k-mesh for the density of states): 2.2 min on 16 vCPUs (AMD EPYC).", "Together these used 3.6 vCPU-hours."]}}